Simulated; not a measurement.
{"formula": "Ir3Zn2Si", "space_group": "Cmmm", "property": "Mössbauer parameters", "of": {"nucleus": "193Ir"}, "method": {"name": "r²SCAN", "program": "dft", "known_error": "These runs use's own PAW data, which differ from the ground state's."}, "notes": ["Spin–orbit coupling is left out, which can move the gradients at and beside Ir. In our tests it moved some heavy elements' by next to nothing, and Bi's in Bi₂Se₃ by over half.", "Where the asymmetry is near 1, the signs and Vzz's axis say little."], "caution": "Some of these results are doubtful; see the notes after them.", "structure": {"cell": {"a": 4.189, "b": 12.574, "c": 6.031}, "sites": [["Ir", "4k", 0, 0, 0.2582], ["Ir", "8n", 0, 0.3286, 0.2663], ["Zn", "2b", 0.5, 0, 0], ["Zn", "2c", 0.5, 0, 0.5], ["Zn", "4i", 0, 0.1664, 0], ["Si", "4j", 0, 0.1611, 0.5]], "relaxed_in": "r²SCAN", "starting_structure": "a calculated one from the Alexandria database"}, "values": {"sites": {"Ir1": {"isomer_shift_mm_per_s": -1.05, "quadrupole_splitting_mm_per_s": -0.78, "Vzz_1e21_V_per_m2": -4.66, "asymmetry": 0.71, "Vzz_axis": "along a"}, "Ir2": {"isomer_shift_mm_per_s": -1.01, "quadrupole_splitting_mm_per_s": -0.86, "Vzz_1e21_V_per_m2": -4.97, "asymmetry": 0.88, "Vzz_axis": "towards a neighbouring Zn"}}, "mean_isomer_shift_mm_per_s": -1.02}, "ground_state": {"method": "r²SCAN", "program": "dft", "energy_above_hull_meV_per_atom": 0, "magnetic_order": "none"}, "notes_on_the_results": {"notes": ["The parameters are for atoms at rest. Velocities are for the γ ray of 73 keV. The splitting has the sign of eQVzz, for the ground level's tabulated quadrupole moment Q of +751 mb (Stone, IAEA, INDC(NDS)-0833, 2021). A site's number counts its element's sites in the structure's order.", "At Ir1, a coarser mesh of k-points changes the quadrupole splitting by 0.04 mm/s.", "At Ir2, a coarser mesh of k-points changes the quadrupole splitting by 0.06 mm/s.", "By Löwdin's projections in the DFT code, Ir1's d orbitals hold 8.38 electrons, and dxy + dx²−y² − (dxz + dyz)/2 − dz² is −0.11, with z along the axis of Vzz; Ir2's d orbitals hold 8.32 electrons, and dxy + dx²−y² − (dxz + dyz)/2 − dz² is −0.09, with z along the axis of Vzz. These counts move charge from anions to cations, so they compare only between sites with like neighbours, and to about 0.03 electron. A positive imbalance makes Vzz more positive, but uneven p orbitals, which aren't counted, often outweigh it.", "The isomer shift is against Ir metal, from the density at the nucleus by a straight line that is fitted to the measured shifts of 7 sites. So few sites make the known error itself unsure, and five of them are complex ions, which we calculated in salts of our own choice."]}, "run_times": {"this_property": ["r²SCAN single point with electric field gradients (12 atoms, 1,200 k-points): 1.9 min on 4 vCPUs (Intel Xeon).", "r²SCAN single point with electric field gradients on a coarser k-mesh as a check (12 atoms, 540 k-points): 45 s on 4 vCPUs (Intel Xeon).", "r²SCAN single point (12 atoms, 540 k-points): 45 s on 4 vCPUs (AMD EPYC).", "Together these used 14 vCPU-minutes."]}}